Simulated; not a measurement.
{"formula": "C22H12Cl2N2O", "space_group": "P-1", "property": "relaxed structure and formation energy", "method": {"name": "r²SCAN+rVV10", "program": "dft", "known_error": "On molecular and organic crystals with hydrogen in our tests, none with a Hubbard U, it put 14 formation energies 0.1 eV per atom below their measured enthalpies, and made volumes 5% too small, on average. Its competing phases and elements may have used any of our builds. Put on one zero, their energies agreed within 0.13 meV per atom in nine of ten, but about one magnetic run in fifty ended in another state."}, "notes": ["The hull is built from a list of measured and predicted phases of these elements, in the same method. Most of those were relaxed by a learned potential and then loosely by DFT, which in a few left the potential's cell as it was.", "The formation energy leaves out zero-point energy, which matters with so much hydrogen.", "The cohesive energy is relative to free atoms, and not to free molecules.", "An organic compound can lie far above the hull and still keep, since its bonds change only over high barriers.", "The groups are judged by their atoms' distances, and leave out bonds to metals.", "A label such as C1 counts that element's sites, in the structure's order.", "The formation energy is relative to graphite, H₂ molecules, O₂ molecules, N₂ molecules and Cl₂ molecules.", "Our list of phases has no other structure of this formula, so none was compared.", "In a crystal of molecules, the gap in r²SCAN+rVV10 was typically 35 to 45% narrower than by G₀W₀ in our tests."], "values": {"formation_energy_eV_per_atom": 0.004, "energy_above_hull_meV_per_atom": 320, "cohesive_energy_eV_per_atom": 5.45, "band_gap_eV": 2.18, "gap_is_direct": true, "least_direct_gap_eV": 2.18, "density_g_per_cm3": 1.53, "volume_Å3_per_atom": 10.92, "magnetic_order": "none", "covalent_groups_of_non_metals_per_formula_unit": {"C22H12Cl2N2O": 1}, "dimensions_of_bonding": 0, "is_polar": false, "nearest_neighbours_Å": {"C–H": 1.08, "C–N": 1.16, "C–O": 1.23, "C–C": 1.36, "C–Cl": 1.74}, "neighbours": {"C1": "1 H at 1.08 Å, 1 C at 1.36 Å and 1 N at 1.37 Å (C–C–N 119°)", "C2, C6, C9 and C10": "3 C at 1.39 to 1.48 Å", "C3": "1 O at 1.23 Å and 2 C at 1.47 and 1.48 Å", "C4 and C7": "1 N at 1.39 to 1.40 Å and 2 C at 1.39 to 1.46 Å", "C5, C11, C13, C14, C15, C16, C17, C18, C20, C21 and C22": "1 H at 1.08 to 1.09 Å and 2 C at 1.36 to 1.41 Å (C–C–C 119 to 121°)", "C8 and C19": "2 C at 1.39 to 1.40 Å (122° apart) and 1 Cl at 1.74 Å", "C12": "1 N at 1.16 Å and 1 C at 1.40 Å (N–C–C 178°)", "H1, H2, H3, H4, H5, H6, H7, H8, H9, H10, H11 and H12": "1 C at 1.08 to 1.09 Å", "O": "1 C at 1.23 Å", "N1": "3 C (1 at 1.37, 1 at 1.39 and 1 at 1.40 Å)", "N2": "1 C at 1.16 Å", "Cl1 and Cl2": "1 C at 1.74 Å"}, "lowest_mixture_of_other_formulas": [{"formula": "C", "share_of_atoms": 0.551}, {"formula": "NH4Cl", "space_group": "P-43m", "share_of_atoms": 0.308, "formation_energy_eV_per_atom": -0.706, "structure_is_from": "the Materials Project"}, {"formula": "H2O", "space_group": "R-3", "share_of_atoms": 0.077, "formation_energy_eV_per_atom": -1.067, "structure_is_from": "the Materials Project"}, {"formula": "CH4", "space_group": "I-43m", "share_of_atoms": 0.064, "formation_energy_eV_per_atom": -0.258, "structure_is_from": "the Materials Project"}], "energy_above_that_mixture_meV_per_atom": 320}, "structure": {"cell": {"a": 7.634, "b": 8.903, "c": 13.386, "alpha": 78.43, "beta": 85.64, "gamma": 72.84}, "sites": [["C", "2i", 0.0079, 0.3747, 0.3515], ["C", "2i", 0.0208, 0.9835, 0.3162], ["C", "2i", 0.0609, 0.8388, 0.271], ["C", "2i", 0.0941, 0.1125, 0.2948], ["C", "2i", 0.1088, 0.5314, 0.589], ["C", "2i", 0.128, 0.9814, 0.6129], ["C", "2i", 0.1436, 0.8303, 0.5916], ["C", "2i", 0.248, 0.1376, 0.1219], ["C", "2i", 0.2449, 0.7591, 0.2328], ["C", "2i", 0.2444, 0.1414, 0.2262], ["C", "2i", 0.2463, 0.5855, 0.5285], ["C", "2i", 0.2386, 0.0788, 0.5695], ["C", "2i", 0.253, 0.6579, 0.1638], ["C", "2i", 0.265, 0.7331, 0.5307], ["C", "2i", 0.3989, 0.1515, 0.06], ["C", "2i", 0.3973, 0.1651, 0.2657], ["C", "2i", 0.4076, 0.7732, 0.2656], ["C", "2i", 0.4198, 0.5734, 0.1276], ["C", "2i", 0.42, 0.4098, 0.8387], ["C", "2i", 0.4236, 0.3108, 0.77], ["C", "2i", 0.4514, 0.8214, 0.7957], ["C", "2i", 0.4495, 0.8302, 0.8982], ["H", "2i", 0.0977, 0.413, 0.5904], ["H", "2i", 0.1131, 0.4109, 0.3024], ["H", "2i", 0.1261, 0.6479, 0.1384], ["H", "2i", 0.3378, 0.5076, 0.4821], ["H", "2i", 0.2979, 0.2979, 0.7458], ["H", "2i", 0.3735, 0.7765, 0.4894], ["H", "2i", 0.334, 0.8049, 0.7636], ["H", "2i", 0.3311, 0.8208, 0.9464], ["H", "2i", 0.3964, 0.1472, 0.98], ["H", "2i", 0.4052, 0.8488, 0.32], ["H", "2i", 0.3976, 0.1672, 0.3465], ["H", "2i", 0.4257, 0.4954, 0.0743], ["O", "2i", 0.0657, 0.2183, 0.7334], ["N", "2i", 0.0067, 0.775, 0.6489], ["N", "2i", 0.3315, 0.1575, 0.5311], ["Cl", "2i", 0.0642, 0.1122, 0.0652], ["Cl", "2i", 0.2106, 0.5141, 0.8857]], "relaxed_in": "r²SCAN+rVV10", "before_relaxation": {"source": "a measured one from the Crystallography Open Database", "space_group": "P-1", "cell": {"a": 7.722, "b": 9.048, "c": 13.843, "alpha": 80.02, "beta": 85.86, "gamma": 73.87}, "sites": [["C", "2i", 0.007, 0.3643, 0.3484], ["C", "2i", 0.0155, 0.9784, 0.3134], ["C", "2i", 0.0526, 0.8356, 0.2681], ["C", "2i", 0.0867, 0.1047, 0.2919], ["C", "2i", 0.1045, 0.5452, 0.5926], ["C", "2i", 0.1284, 0.9865, 0.6155], ["C", "2i", 0.1418, 0.839, 0.5955], ["C", "2i", 0.2335, 0.1354, 0.1247], ["C", "2i", 0.2342, 0.7575, 0.2312], ["C", "2i", 0.2357, 0.1332, 0.2244], ["C", "2i", 0.2373, 0.5983, 0.5327], ["C", "2i", 0.2379, 0.0834, 0.571], ["C", "2i", 0.2445, 0.6602, 0.1621], ["C", "2i", 0.2573, 0.7412, 0.5341], ["C", "2i", 0.3828, 0.1515, 0.0624], ["C", "2i", 0.3919, 0.1538, 0.2651], ["C", "2i", 0.3924, 0.7698, 0.2662], ["C", "2i", 0.4068, 0.5782, 0.1281], ["C", "2i", 0.4364, 0.4076, 0.8362], ["C", "2i", 0.4417, 0.3127, 0.767], ["C", "2i", 0.462, 0.831, 0.7987], ["C", "2i", 0.4697, 0.8336, 0.8962], ["H", "2i", 0.0934, 0.4458, 0.5915], ["H", "2i", 0.0937, 0.4008, 0.3088], ["H", "2i", 0.1388, 0.6509, 0.1386], ["H", "2i", 0.3117, 0.5343, 0.4919], ["H", "2i", 0.3357, 0.3045, 0.7434], ["H", "2i", 0.3461, 0.7755, 0.4952], ["H", "2i", 0.3587, 0.8191, 0.774], ["H", "2i", 0.3698, 0.8248, 0.9362], ["H", "2i", 0.3803, 0.1519, 0.9952], ["H", "2i", 0.387, 0.8342, 0.3125], ["H", "2i", 0.3961, 0.157, 0.3316], ["H", "2i", 0.4122, 0.5138, 0.0817], ["O", "2i", 0.0724, 0.2208, 0.737], ["N", "2i", 0.0097, 0.7839, 0.6524], ["N", "2i", 0.3268, 0.16, 0.5333], ["Cl", "2i", 0.0479, 0.1146, 0.0722], ["Cl", "2i", 0.2289, 0.5107, 0.88]]}}, "measured": ["Measured at an unlisted temperature: a = 7.722 Å, b = 9.048 Å, c = 13.843 Å, α = 80.02°, β = 85.86° and γ = 73.87° (Chem.Commun., 2014; COD 7115436). The relaxed volume is 6.9% smaller. In the measured cell, the relaxed fractional coordinates put every atom but H within 0.17 Å of its measured place, and every H within 0.33 Å. A measured place of H is often rough, above all where it was found with X-rays, which hardly see H and put it too near the atom that it is bonded to."], "notes_on_the_results": {"notes": ["DFT reaches this structure both by itself and after a learned potential has taken the relaxation's first steps. No distortion of lower symmetry was looked for, except any that an order of spins or orbitals brings, so the crystal may be unstable against one.", "Its volume ends 7% smaller than in the measured structure from which it began. The calculation leaves out thermal and zero-point expansion.", "The strongest bonds, judged by their lengths, form separate C₂₂H₁₂ON₂Cl₂ groups, and the shortest contact between those is H–O at 2.12 Å. Between atoms other than H it is C–O at 3.15 Å.", "No moments survive from a start with parallel spins.", "The band gap is direct, at the zone-boundary point k = (0, 0.5, 0.5). Here k is in the reciprocal axes of the conventional cell."]}, "run_times": {"relaxation_and_ground_state": ["The learned potential PET-MAD, first guess at the structure, which DFT may not use (78 atoms): 58 s on 4 vCPUs (AMD EPYC).", "r²SCAN+rVV10 single point, 2 runs (78 atoms, 12 k-points, spin-polarised): 13 to 20 s each on 16 vCPUs.", "r²SCAN+rVV10 relaxation, 4 runs (78 atoms): from 17 s (12 k-points, 2 steps) to 49 s (8 k-points, 13 steps) on 16 vCPUs (Intel Xeon), summing to 2.3 min.", "r²SCAN+rVV10 single point with band energies, 2 runs (78 atoms, 12 k-points): 35 s (bands at 65 k-points) and 37 s (bands at 23 k-points) on 16 vCPUs (Intel Xeon).", "Together these used 69 vCPU-minutes."]}}